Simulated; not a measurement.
{"formula": "GaS2", "space_group": "P-1", "property": "infrared spectrum", "method": {"name": "r²SCAN+rVV10, from the harmonic vibrations at Γ and the Born charges, with the response to a field in r²SCAN", "program": "dft", "known_error": "In our tests of r²SCAN on 200 measured infrared and Raman lines of 41 crystals, half of the frequencies were within 1.6% and nine in ten within 7%, soft ones worst, but no intensity was compared with a measurement."}, "notes": ["By symmetry, the optical modes are 9Ag, seen in Raman spectra alone; and 6Au, seen in infrared spectra alone.", "Only a few kinds of bond are examined in naming a mode's motion, so it may also stretch others.", "The lines are at their harmonic, transverse frequencies. Stability away from Γ wasn't calculated. Intensities are areas, averaged over directions and for a mole of the formula as it's written. A relative one has the largest as 100, and is null where symmetry forbids the line. Only the main shares of the kinetic energy are given.", "The remaining notes are on the crystal's structure and ground state.", "The gap in r²SCAN+rVV10 is typically 20 to 30% too narrow, by our tests."], "caution": "Some of these results are doubtful; see the notes after them.", "structure": {"cell": {"a": 3.68, "b": 5.008, "c": 7.489, "alpha": 101.25, "beta": 96.86, "gamma": 96.01}, "sites": [["Ga", "2i", 0.21, 0.4938, 0.3301], ["S", "2i", 0.1502, 0.6793, 0.0863], ["S", "2i", 0.3166, 0.775, 0.6267]], "relaxed_in": "r²SCAN+rVV10", "starting_structure": "a calculated one from the Alexandria database"}, "values": {"infrared_active_lines": 6, "strongest_line_cm-1": 274, "its_intensity_km_per_mol": 211, "total_intensity_km_per_mol": 684, "highest_polar_longitudinal_frequency_cm-1": 416, "lines": [{"frequency_cm-1": 59, "symmetry": "Au", "relative_intensity": 8, "raman_active": false, "kinetic_energy": "S 80%, Ga 20%"}, {"frequency_cm-1": 82, "symmetry": "Ag", "relative_intensity": null, "raman_active": true, "kinetic_energy": "Ga 70%, S 30%"}, {"frequency_cm-1": 118, "symmetry": "Ag", "relative_intensity": null, "raman_active": true, "kinetic_energy": "Ga 83%, S 17%"}, {"frequency_cm-1": 135, "symmetry": "Au", "relative_intensity": 2, "raman_active": false, "kinetic_energy": "S 84%, Ga 16%"}, {"frequency_cm-1": 149, "symmetry": "Ag", "relative_intensity": null, "raman_active": true, "kinetic_energy": "S 98%"}, {"frequency_cm-1": 185, "symmetry": "Ag", "relative_intensity": null, "raman_active": true, "kinetic_energy": "Ga 75%, S 25%"}, {"frequency_cm-1": 266, "symmetry": "Au", "relative_intensity": 90, "raman_active": false, "kinetic_energy": "S 80%, Ga 20%", "motion": "stretches Ga–S"}, {"frequency_cm-1": 268, "symmetry": "Ag", "relative_intensity": null, "raman_active": true, "kinetic_energy": "S 81%, Ga 19%", "motion": "stretches Ga–S"}, {"frequency_cm-1": 274, "symmetry": "Au", "relative_intensity": 100, "raman_active": false, "kinetic_energy": "S 76%, Ga 24%", "motion": "stretches Ga–S"}, {"frequency_cm-1": 298, "symmetry": "Ag", "relative_intensity": null, "raman_active": true, "kinetic_energy": "S 84%, Ga 16%", "motion": "stretches Ga–S"}, {"frequency_cm-1": 334, "symmetry": "Ag", "relative_intensity": null, "raman_active": true, "kinetic_energy": "S 97%", "motion": "stretches Ga–S"}, {"frequency_cm-1": 337, "symmetry": "Au", "relative_intensity": 44, "raman_active": false, "kinetic_energy": "S 71%, Ga 29%", "motion": "stretches Ga–S"}, {"frequency_cm-1": 384, "symmetry": "Au", "relative_intensity": 81, "raman_active": false, "kinetic_energy": "S 65%, Ga 35%", "motion": "stretches Ga–S"}, {"frequency_cm-1": 434, "symmetry": "Ag", "relative_intensity": null, "raman_active": true, "kinetic_energy": "S 68%, Ga 32%", "motion": "stretches Ga–S"}, {"frequency_cm-1": 472, "symmetry": "Ag", "relative_intensity": null, "raman_active": true, "kinetic_energy": "S 100%", "motion": "stretches S–S"}]}, "ground_state": {"method": "r²SCAN+rVV10", "program": "dft", "energy_above_hull_meV_per_atom": 118, "magnetic_order": "none"}, "notes_on_the_results": {"notes": ["The second strongest line, at 266 cm⁻¹, is 90% as strong as the strongest, so a small error could make them change places.", "The Born charges, as means over directions and each element's atoms, are 2.51 for Ga and −1.26 for S. A line's dipole needn't follow from the mean Born charges, since their principal values run from 1.45 to 3.24 for Ga and from −2.48 to −0.27 for S."]}, "run_times": {"this_property": ["r²SCAN+rVV10 finite-difference Γ-point phonons with their ground state (6 atoms, 192 k-points): 51 s on 16 vCPUs (AMD EPYC).", "r²SCAN DFPT permittivity and Born charges with their ground state (6 atoms, 192 k-points, further k-points of its own for the field's response): 75 s on 16 vCPUs (Intel Xeon).", "Together these used 34 vCPU-minutes."]}}